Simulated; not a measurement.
{"formula": "CaFe2P2", "space_group": "I4/mmm", "property": "surface energy and work function", "of": {"face": "(1 0 1)", "termination": "P, with Fe at 0.39 Å beneath it as cut"}, "method": {"name": "r²SCAN on a slab", "program": "dft", "known_error": "In our r²SCAN tests on four faces of Fe and Ni, work functions were 0.25 to 1.0 eV too low, and Fe's mean surface energy matched measurement; other magnets' are untested."}, "notes": ["The slab was started in the crystal's magnetic order, and no other was tried at the face.", "The surface stress is rough: in our test on one face of a metal, it went from 0.8 to 1.9 N/m with the mesh and the thickness.", "The moments are sizes, for each element's outermost atoms, however deep those lie. Each is within a sphere whose radius is about 0.4 of its atom's shortest bond, so a change in that bond at the face changes the value by that alone.", "The cut breaks 17.9 Ca–P (3.07 to 3.13 Å), 9.0 Fe–Fe (2.65 to 2.71 Å) and 9.0 Fe–P (2.26 Å) bonds per nm², for the two new faces together.", "The slab is bare and stoichiometric. A learned potential (PET-OMat) chose its cut and starting positions, from which r²SCAN relaxed it. A reconstruction may have been missed, and no other thickness was tried.", "The remaining notes are on the crystal's structure and ground state.", "In square sheets of Fe in tetrahedra, r²SCAN gives moments that are too large, and often a gap. Real crystals with such sheets are mostly metals, with smaller moments or, as in FeSe and LiFeAs, no magnetic order.", "r²SCAN can give a metal moments that are too large, or that the real one lacks, and can choose the wrong order."], "caution": "The crystal's structure or ground state is in some doubt; see the notes after the results.", "values": {"surface_energy_J_per_m2": 1.22, "work_function_eV": 4.74, "tensile_surface_stress_averaged_over_directions_N_per_m": -0.1, "outer_atoms_move_out_from_slab_middle_A": {"P": 0.01}, "moment_within_spheres_of_topmost_atoms_μB": {"Fe": 2.54}, "their_moment_within_spheres_in_the_crystal_μB": {"Fe": 2.21}}, "structure": {"cell": {"a": 3.79, "c": 11.166}, "sites": [["Ca", "2a", 0, 0, 0], ["Fe", "4d", 0, 0.5, 0.25], ["P", "4e", 0, 0, 0.3601]], "relaxed_in": "r²SCAN", "starting_structure": "a measured one from the Crystallography Open Database", "slab": {"atoms": 30, "thickness_A": 10.8, "surface_cell": {"a": 6.21, "b": 7.58, "gamma": 71.8}}}, "ground_state": {"method": "r²SCAN", "program": "dft", "energy_above_hull_meV_per_atom": 0, "magnetic_order": "antiferromagnetic"}, "notes_on_the_results": {"notes": ["The remaining notes are on the crystal's structure and ground state.", "Its volume ends 8% larger and its cell's c ends 12% longer than in the measured structure from which it began, which is beyond the usual error.", "In its magnetic order, a distortion strains the crystal by up to 1.3%, which is averaged out in the structure that is given."]}, "run_times": {"this_property": ["The learned potential PET-OMat, first guess at the structure, which DFT may not use (10 atoms): 10 s on 4 vCPUs (Intel Xeon).", "The learned potential PET-OMat, screening and relaxations of candidate slabs, 3 runs (at most 96 atoms): from 82 s (1 face) to 4.2 min (12 faces) on 16 vCPUs (AMD EPYC), summing to 7.0 min.", "r²SCAN relaxation in a fixed cell, 4 runs (spin-polarised, cell with vacuum): from 71 s (30 atoms, 30 k-points, 7 steps) to 4.0 min (30 atoms, 49 k-points, 5 steps) on 16 vCPUs (AMD EPYC), summing to 9.3 min.", "r²SCAN single point, 7 runs (spin-polarised): from 26 s (10 atoms, 1,320 k-points) to 3.2 min (50 atoms, 56 k-points, cell with vacuum) on 16 vCPUs (AMD EPYC), summing to 11 min.", "Together these used 7.4 vCPU-hours.", "These runs were for 4 cuts of its faces together."]}}